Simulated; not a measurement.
{"formula": "Sc2FeSnSi", "space_group": "C2/m", "property": "magnetic ground state among collinear orders", "method": {"name": "r²SCAN", "program": "dft", "known_error": "On metals of V to Ni other than oxides and halides in our tests, it told rightly whether a magnet has a net moment or is an antiferromagnet in 82 of 96, made strong magnets' net moments 14% too large on average, and gave moments to 13 of 22 that have no magnetic order. Its competing phases and elements may have used any of our builds. Put on one zero, their energies agreed within 0.13 meV per atom in nine of ten, but about one magnetic run in fifty ended in another state."}, "notes": ["The moments are spins alone, and a site's is that within a sphere whose radius is about 0.4 of its atom's shortest bond.", "A label such as Sc1 counts that element's sites, in the structure's order.", "The values with spin–orbit coupling rest on a further run, with no atom moved and the spins started along c. All the others leave it out.", "r²SCAN puts the magnetic metals Cr, Fe and Co too low in energy beside many of their compounds, so one that has been made can seem unstable, most of all where that element is among its competing phases.", "Plain r²SCAN's moments in the antiferromagnetic metals that we tested were about right where the measured ones are large, but 1 to 2 μB too high where those are about 2 μB or less. Plain r²SCAN also gives moments, small or large, to many metals that have no magnetic order."], "caution": "Some of these results are doubtful; see the notes after them.", "values": {"magnetic_order": "antiferromagnetic", "kind_of_order_is_decided_in_this_method": true, "net_moment_μB_per_formula_unit": 0.0, "site_moments_μB": {"Sc1": [0.08, -0.08], "Sc2": [0.05, -0.05], "Fe": [2.18, -2.18]}, "with_spin_orbit": {"sizes_of_spin_moments_μB": {"Fe": 2.17}}, "without_it_on_the_same_k_points": {"sizes_of_spin_moments_μB": {"Fe": 2.18}}, "list_of_orders": [{"order": "the ground state's order (spins opposed in half of the Fe–Fe pairs at 3.04 Å, none at 4.84 Å and all at 6.86 Å)", "energy_meV_per_magnetic_atom": -88}, {"order": "spins opposed in half of the Fe–Fe pairs at 3.04 Å, none at 4.84 Å and none at 6.86 Å", "energy_meV_per_magnetic_atom": -74}, {"order": "spins opposed in all of the Fe–Fe pairs at 3.04 Å, all at 4.84 Å and all at 6.86 Å", "energy_meV_per_magnetic_atom": -50}, {"order": "spins opposed in half of the Fe–Fe pairs at 3.04 Å, all at 4.84 Å and all at 6.86 Å", "energy_meV_per_magnetic_atom": -46}, {"order": "parallel spins", "energy_meV_per_magnetic_atom": 0}]}, "structure": {"cell": {"a": 10.297, "b": 4.08, "c": 10.082, "beta": 118.45}, "sites": [["Sc", "4i", 0.0022, 0, 0.3457], ["Sc", "4i", 0.1873, 0, 0.1283], ["Fe", "4i", 0.2667, 0, 0.6187], ["Sn", "4i", 0.473, 0, 0.1274], ["Si", "4i", 0.3564, 0, 0.4369]], "relaxed_in": "r²SCAN", "starting_structure": "a calculated one from the Open Quantum Materials Database"}, "ground_state": {"method": "r²SCAN", "program": "dft", "energy_above_hull_meV_per_atom": 54}, "notes_on_the_results": {"notes": ["By their coarse meshes of k-points, the list's energies can be several meV off.", "Spins are opposed in half of the Fe–Fe pairs at 3.04 Å and in all at 4.08 Å. The spins form (110) layers 1.7 to 2.0 Å apart, two up and two down.", "This is the lowest state found from 22 collinear starts. The list's distances and energies, per Fe, are from rougher runs with fewer k-points, on one structure close to the final one. With the two compared states relaxed and with the full k-points, this state lies 24 meV per Fe below parallel spins. The list leaves out further states, from −28 up.", "In its magnetic order, a distortion strains the crystal by up to 0.4% and shifts atoms by up to 0.03 Å, which is averaged out in the structure that is given."]}}